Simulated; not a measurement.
{"formula": "PbTi2O6", "space_group": "C2/m", "property": "point defect", "of": {"defect": "interstitial Ti"}, "method": {"name": "DD-RSH-CAM supercell at one k-point, with the atoms held where r²SCAN left them after a search in PBEsol, and corrected for its size", "program": "VASP 6.6.1, with our DFT code for the band gap and the permittivities, and pydefect 0.10.1 for the correction"}, "notes": ["Charges from +4 to +2 were calculated, in a supercell of 72 atoms whose images lie 9.8 Å apart. There, at one mean-value k-point, away from Γ, VASP relaxed seven defect structures with PBEsol, and then, with r²SCAN, the best at each charge that the defect held. A relaxation stops, often at its first step in the second functional, once it is predicted to gain under 4 meV more in the first or 8 meV in the second, and that gain is counted. One that runs out of steps may have up to 50 meV left. The size correction (after Kumagai and Oba) uses a static permittivity of 19 to 50 by axis.", "Each charge's spin was chosen at a k-point that splits degenerate levels, and in PBEsol unless another came close there, so a higher one may be the true one. Only its likeliest places were calculated, so a lower one may have been missed. Only the nearest neighbours are listed, so longer bonds may be left out.", "A shallow level's depth isn't the hybrid's own, since the model takes its mass and permittivity from the study in r²SCAN.", "The remaining notes are on the crystal's structure and ground state.", "The gap in r²SCAN is typically 20 to 30% too narrow, by our tests."], "caution": "Some of these results are doubtful; see the notes after them.", "structure": {"cell": {"a": 9.827, "b": 3.657, "c": 6.711, "beta": 115.84}, "sites": [["Pb", "2a", 0, 0, 0], ["Ti", "4i", 0.177, 0, 0.6155], ["O", "4i", 0.0156, 0, 0.6932], ["O", "4i", 0.2899, 0, 0.4145], ["O", "4i", 0.3484, 0, 0.8946]], "relaxed_in": "r²SCAN", "starting_structure": "a calculated one, made by putting other elements into a structure from the Materials Project or the Crystallography Open Database and relaxing it with the learned potential PET-OMat"}, "values": {"host_band_gap_eV": 2.83, "stable_charges": [4, 3, 2, 1, 0], "further_charges_may_be_stable": true, "transition_levels": [{"charges": "+4/+3", "above_valence_band_eV": 2.68, "below_conduction_band_eV": 0.15, "kind": "shallow donor"}, {"charges": "+3/+2", "above_valence_band_eV": 2.75, "below_conduction_band_eV": 0.09, "kind": "shallow donor"}, {"charges": "+2/+1", "above_valence_band_eV": 2.8, "below_conduction_band_eV": 0.04, "kind": "shallow donor"}, {"charges": "+1/0", "above_valence_band_eV": 2.83, "below_conduction_band_eV": 0.0, "kind": "shallow donor"}]}, "ground_state": {"method": "r²SCAN", "program": "our DFT code", "energy_above_hull_meV_per_atom": 17, "magnetic_order": "none"}, "notes_on_the_results": {"notes": ["VASP then ran DD-RSH-CAM on two of the defect's structures and on the perfect cell, with the atoms held. Those are the states that were stable in r²SCAN or might become so, with any other spin that lay lowest in PBEsol but that neither of the two could hold, and the hybrid hasn't tested any other charge. The valence-band top is the perfect cell's highest level, moved by r²SCAN's step from its k-point to the true top, and the gap of 2.8 eV is DD-RSH-CAM's by our DFT code. These values leave out spin–orbit coupling, which widens the ground state's gap by 0.02 eV. DD-RSH-CAM's share of exact exchange falls from 100% at short range to 15% at long range, which is the inverse of the crystal's electronic permittivity, and is half way between at 0.3 Å. Where a band edge is made of d levels whose shell isn't full, DD-RSH-CAM's gap can be far too wide: by 1 to 3 eV in the monoxides from MnO to NiO (Liu et al., 2020, J. Phys.: Condens. Matter 32, 015502). In our tests it is 0.7 eV too wide in TiO₂, whose shell is empty, and in LiCoO₂, whose cobalt has no moment, it is 6.5 eV where HSE06 gives 4.2.", "As the Fermi level rises through the gap, the defect's charge goes from +4 to +3, then +2, then +1, then 0. (+4/+3) is shallow: no deeper state of its electron was found, and a hydrogen-like model with a calculated band mass of 0.67 free-electron masses binds it by roughly 0.15 eV. (+3/+2) is shallow: no deeper state of its electron was found, and a hydrogen-like model with a calculated band mass of 0.67 free-electron masses binds it by roughly 0.086 eV. (+2/+1) is shallow: no supercell had that charge, and a hydrogen-like model with a calculated band mass of 0.67 free-electron masses binds it by roughly 0.038 eV. (+1/0) is shallow: no supercell had that charge, and a hydrogen-like model with a calculated band mass of 0.67 free-electron masses binds it by under 0.01 eV. No negative state was found to be stable in the gap.", "Counting from the valence-band top, the study from r²SCAN's energies, in HSE06's gap of 2.2 eV, has (+4/+3) shallow, about 0.15 eV from the conduction-band bottom by a hydrogen-like model; (+3/+2) shallow, about 0.086 eV from the conduction-band bottom by a hydrogen-like model; (+2/+1) shallow, about 0.038 eV from the conduction-band bottom by a hydrogen-like model; (+1/0) shallow, under 0.01 eV from the conduction-band bottom by a hydrogen-like model.", "At a charge of +4, it has 6 O at 1.88 to 2.24 Å.", "In DD-RSH-CAM some of the charge is in a band at a charge of +3, so that state is left out.", "At a charge of +4, DD-RSH-CAM leaves a force of 0.8 eV/Å, net of any in the perfect cell, on an atom, so that state might gain up to some tenths of an eV by relaxing.", "Where Ti has a partly filled d or f shell, its levels are less sure, since its structures and spins come from semilocal functionals, and a hybrid too can misplace such a shell. No run was made at a charge of +1 and 0, so a deeper state there isn't ruled out. No run was made at a negative charge, since the search stops where PBEsol shows no level of the defect's own for more electrons, so such a state isn't ruled out.", "These further numbers aren't settled. A state at a charge of +3 isn't counted, since some of the charge is in a band. If it is counted, then by DD-RSH-CAM's own states, at +4 and +3, (+4/+3) lies 0.19 eV below the conduction-band bottom. The energy of so spread an electron depends on the cell. At its one k-point, the perfect crystal's lowest empty level lies 0.25 eV above the conduction-band bottom, and the electron gains up to 0.29 eV by exchange with itself."], "on_the_method": {"known_error": "This sort of defect wasn't checked systematically, but donors' levels deeper than 0.1 eV were 0.4 eV from measured ones on average, and anion vacancies' 0.2 eV."}}, "run_times": {"this_property": ["Our DFT code, r²SCAN DFPT permittivity and Born charges with their ground state (9 atoms, 144 k-points, further k-points of its own for the field's response): 41 s on 4 vCPUs (Intel Xeon 6975P-C).", "Our DFT code, RPA@r²SCAN dielectric matrix at one q-point with its ground state (9 atoms, 9 k-points, 974 empty bands, 150 eV screening cutoff): 7 s on 16 vCPUs (AMD EPYC).", "Our DFT code, DD-RSH-CAM single point (9 atoms, 144 k-points): 35 s on 16 vCPUs (AMD EPYC).", "Our DFT code, DD-RSH-CAM's screened stand-in single point with band energies (9 atoms, 144 k-points, bands at 1 k-point): 44 s on 16 vCPUs (AMD EPYC).", "Our DFT code, r²SCAN single point (9 atoms, 100 k-points): 9 s on 4 vCPUs (Intel Xeon Platinum 8488C).", "Our DFT code, HSE06 single point with band energies (9 atoms, 144 k-points, bands at 1 k-point): 53 s on 16 vCPUs (AMD EPYC).", "Our DFT code, r²SCAN single point with band energies (9 atoms, 225 k-points, bands at 4 k-points): 12 s on 4 vCPUs (AMD EPYC).", "Our DFT code, r²SCAN DFPT Γ-point phonons, permittivity and Born charges with their ground state (9 atoms, 144 k-points, further k-points of its own for the field's response): 31 s on 16 vCPUs (AMD EPYC).", "pydefect, finite-size charge corrections, 10 runs: 2 to 3 s each on 4 vCPUs, summing to 21 s.", "Its runs, timed or not, include those on the perfect crystal, and the semilocal search for the defect's structures."]}}